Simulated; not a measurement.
{"material": "Zn(0001) on HfSiO₄(101) (zircon structure)", "family": "metal films on oxides and halides", "design": {"metal": "Zn(0001)", "substrate": "HfSiO4(101)"}, "interface": "Zn(0001) on HfSiO₄(101) (zircon structure)", "metal_structure": "hcp", "model": "A clean film on a clean face, at 0 K. It is strained to a common cell with at least six of its atoms to a layer, and never to a smaller one or a multiple of that, even where the two lattices match, so it usually meets the face at many different sites. The work of adhesion is the work to part them, or twice the metal's surface energy if that is less. The contact angle follows from it by the Young–Dupré equation.", "method": "r²SCAN+rVV10 with PAW at 450 eV, in the DFT code. The learned potential PET-MAD searched for the face's reconstruction and the film's placing, and DFT relaxed the lowest that it found, with the ceramic's lower half held and the film's outer layers rigid. There is no dipole correction. The metal's surface energy is for the film's own strain, by r²SCAN+rVV10, with its own PAW datasets and a smooth cutoff centred on 360 eV. The crystal was strained in the plane as the film is, and its planes' spacing was relaxed. A slab of eight such planes, with one cell in the plane and so no room to reconstruct, was relaxed along its normal, and counted from that crystal. Left free, its planes had moved sideways by under 0.5 Å. With no strain that method gives 0.58 J/m², against 0.58 at 450 eV in the DFT code. Each material's crystal, the ceramic's surface energy and an insulator's band edges were calculated once beforehand, and aren't among this design's timed runs. The crystals and edges are from the DFT code, and a surface energy whose method isn't given above is from the DFT code.", "check_against_measurements": {"summary": "The work of adhesion was compared with published wetting, mostly read at second hand (Harding 1970, Ogino 1973, Li 1992, Gladkikh 2015, and others). Nearly all is of liquid drops, whose works were divided by 0.78, the median ratio of the liquids' measured tensions to the calculated surface energies. On 46 pairs, changes were 0.73 J/m² off, against 0.84 for predicting none, but changes of substrate alone were no better than predicting none, and Fe, Co and Ni on silica came out about 1 J/m² too low. So the least change is supported only for a change of metal. A single contact angle, fitted to all pairs, does better, at 0.60. Pairs that reacted in the laboratory were left out, though some are allowed here, such as Ti on MgO. The angle was not scored, and the height and the barrier are unchecked. Three pairs that were found later, on Y₂O₃ and BaTiO₃, were missed by 0.4 to 0.6 J/m², and leave those figures nearly as they are. Only 16 of the listed crystals were compared, so the rest are unchecked, as are films of Sb, Bi and compounds.", "properties": {"work of adhesion": {"bar": "missed, with an error in a change of 0.73 J/m² where at most 0.45 was allowed, and 73% of signs right where 80% were needed", "least_change_taken_as_resolved": "0.8 J/m²"}}, "failed": {"a work of adhesion's change between two substrates": "an error in a change of 0.68 J/m², against a bar of 0.45 and 0.60 for predicting no change"}}, "caution": "Some of these results are doubtful; see the notes after them.", "work_of_adhesion_J_per_m2": 0.88, "work_to_part_J_per_m2": 0.88, "work_to_part_before_sides_relax_J_per_m2": 1.86, "work_to_part_by_PET_MAD_J_per_m2": 0.72, "given_back_as_sides_relax_J_per_m2": {"film": 0.62, "ceramic": 0.36}, "contact_angle_degrees": 74, "metal_surface_energy_J_per_m2": 0.69, "ceramic_surface_energy_mean_of_both_faces_J_per_m2": 2.01, "first_layer_above_highest_ceramic_atom_angstrom": 2.41, "first_layer_to_nearest_ceramic_atom": {"Zn–Hf": {"least_angstrom": 2.87, "mean_angstrom": 3.35, "film_atoms": 14, "film_atoms_near_the_least": 7, "near_means_within_angstrom": 0.35}, "Zn–O": {"least_angstrom": 1.95, "mean_angstrom": 3.03, "film_atoms": 14, "film_atoms_near_the_least": 2, "near_means_within_angstrom": 0.35}, "Zn–Si": {"least_angstrom": 2.73, "mean_angstrom": 4.06, "film_atoms": 14, "film_atoms_near_the_least": 2, "near_means_within_angstrom": 0.35}}, "in_the_top_angstrom_of_a_cell_of_the_bare_face": "4 O, 1 Hf and 1 Si", "area_angstrom2": 87.4, "film_principal_strains": [0.0619, -0.0094], "angle_as_laid_between_film_shortest_in_plane_bond_and_face_shortest_repeat_degrees": 0.0, "k_mesh": [5, 2, 1], "electron_barrier_with_HSE06_edges_eV": 3.09, "ceramic_HSE06_gap_on_its_mesh_eV": 7.3, "barrier_range_over_the_middle_atoms_eV": 0.94, "barrier_definition": "The bulk's HSE06 conduction edge, lined up on the electrostatic potential at the slab's middle atoms, less the slab's r²SCAN+rVV10 Fermi level. The range is the span of those atoms' line-ups. That span is between single sites of a thin, relaxed slab, and isn't the mean's error. In 173 test designs the innermost atoms alone moved the mean by at most about 0.25 eV.", "bulk_HSE06_and_r2SCAN_edges_seconds_on_16_CPUs": 36, "structure_relaxed_by_PET_MAD": {"cell_angstrom": [[5.518, 0.0, 0.0], [0.684, 15.834, 0.0], [0.0, 0.0, 28.013]], "elements": ["Hf", "Hf", "Hf", "O", "O", "O", "O", "O", "O", "O", "O", "O", "O", "O", "O", "Si", "Si", "Si", "Si", "Si", "Si", "O", "O", "O", "O", "O", "O", "O", "O", "O", "O", "O", "O", "Hf", "Hf", "Hf", "Hf", "Hf", "Hf", "O", "O", "O", "O", "O", "O", "O", "O", "O", "O", "O", "O", "Si", "Si", "Si", "Si", "Si", "Si", "O", "O", "O", "O", "O", "O", "O", "O", "O", "O", "O", "O", "Hf", "Hf", "Hf", "Zn", "Zn", "Zn", "Zn", "Zn", "Zn", "Zn", "Zn", "Zn", "Zn", "Zn", "Zn", "Zn", "Zn", "Zn", "Zn", "Zn", "Zn", "Zn", "Zn", "Zn", "Zn", "Zn", "Zn", "Zn", "Zn", "Zn", "Zn", "Zn", "Zn", "Zn", "Zn", "Zn", "Zn", "Zn", "Zn", "Zn", "Zn", "Zn", "Zn", "Zn", "Zn", "Zn", "Zn", "Zn", "Zn", "Zn", "Zn", "Zn", "Zn", "Zn", "Zn", "Zn", "Zn", "Zn", "Zn"], "positions_angstrom": [[0.787, 1.461, 5.626], [4.694, 6.739, 5.626], [3.083, 12.017, 5.626], [1.772, 3.197, 5.501], [5.679, 8.475, 5.501], [4.068, 13.753, 5.501], [3.321, 5.29, 5.5], [1.71, 10.568, 5.5], [4.933, 0.012, 5.5], [4.683, 2.662, 5.895], [3.071, 7.94, 5.895], [1.46, 13.218, 5.895], [2.343, 0.309, 6.289], [0.731, 5.587, 6.289], [4.638, 10.865, 6.289], [2.073, 4.594, 6.246], [0.462, 9.872, 6.246], [4.368, 15.15, 6.246], [4.738, 2.62, 7.476], [3.127, 7.898, 7.476], [1.516, 13.176, 7.476], [0.556, 1.631, 7.64], [4.463, 6.909, 7.64], [2.851, 12.187, 7.64], [2.191, 4.507, 7.919], [0.579, 9.785, 7.919], [4.486, 15.063, 7.919], [3.47, 2.039, 8.279], [1.858, 7.317, 8.279], [5.765, 12.595, 8.279], [4.924, 4.003, 8.279], [3.313, 9.281, 8.279], [1.701, 14.559, 8.279], [2.064, 0.515, 8.593], [0.452, 5.793, 8.593], [4.359, 11.071, 8.593], [3.138, 3.818, 9.633], [1.536, 9.069, 9.633], [5.458, 14.346, 9.622], [0.306, 0.3, 10.015], [4.202, 5.578, 10.045], [2.59, 10.864, 10.031], [1.752, 2.272, 10.041], [5.665, 7.538, 10.019], [4.058, 12.827, 10.039], [1.432, 5.066, 10.355], [5.344, 10.316, 10.327], [3.776, 15.608, 10.32], [4.622, 2.695, 10.689], [3.034, 7.986, 10.678], [1.423, 13.26, 10.712], [0.42, 1.723, 10.766], [4.354, 7.003, 10.804], [2.733, 12.282, 10.783], [1.514, 4.998, 12.004], [5.474, 10.249, 11.962], [3.886, 15.529, 11.948], [2.836, 4.021, 12.061], [1.26, 9.288, 12.037], [5.193, 14.581, 12.073], [0.451, 1.621, 12.382], [4.436, 7.001, 12.407], [2.818, 12.234, 12.406], [0.257, 4.309, 12.75], [4.158, 9.748, 12.785], [2.568, 14.93, 12.684], [3.308, 1.12, 12.721], [1.764, 6.402, 12.77], [5.655, 11.699, 12.681], [4.328, 2.917, 12.8], [2.815, 8.163, 12.792], [1.164, 13.446, 12.856], [5.229, 17.926, 15.716], [6.526, 20.066, 15.175], [5.448, 13.079, 15.597], [6.722, 15.398, 15.697], [7.953, 17.829, 15.868], [3.772, 20.057, 15.485], [4.412, 6.474, 15.385], [5.754, 8.628, 15.507], [7.07, 10.844, 15.547], [8.196, 13.1, 15.667], [2.189, 16.642, 13.79], [7.133, 6.388, 14.966], [8.402, 8.592, 15.673], [3.894, 11.554, 13.949], [5.253, 16.241, 17.696], [6.556, 18.542, 17.959], [5.549, 11.679, 17.818], [6.785, 13.977, 17.901], [8.117, 16.197, 17.921], [3.824, 18.539, 17.91], [5.116, 20.791, 17.769], [5.757, 7.16, 17.861], [7.022, 9.426, 17.87], [8.358, 11.671, 17.911], [4.05, 13.988, 17.669], [7.854, 20.786, 17.763], [8.494, 7.169, 17.913], [4.286, 9.466, 17.674], [5.312, 17.717, 20.143], [6.592, 19.979, 20.143], [5.511, 13.193, 20.143], [6.791, 15.455, 20.143], [8.071, 17.717, 20.143], [3.833, 19.979, 20.143], [4.429, 6.408, 20.143], [5.709, 8.67, 20.143], [6.99, 10.931, 20.143], [8.27, 13.193, 20.143], [4.032, 15.455, 20.143], [7.188, 6.408, 20.143], [8.469, 8.67, 20.143], [4.23, 10.931, 20.143], [5.378, 16.209, 22.513], [6.658, 18.471, 22.513], [5.577, 11.685, 22.513], [6.857, 13.947, 22.513], [8.137, 16.209, 22.513], [3.899, 18.471, 22.513], [5.179, 20.733, 22.513], [5.776, 7.162, 22.513], [7.056, 9.424, 22.513], [8.336, 11.685, 22.513], [4.098, 13.947, 22.513], [7.938, 20.733, 22.513], [8.535, 7.162, 22.513], [4.297, 9.424, 22.513]]}, "structure_relaxed_by_DFT": {"cell_angstrom": [[5.518, 0.0, 0.0], [0.684, 15.834, 0.0], [0.0, 0.0, 28.013]], "elements": ["Hf", "Hf", "Hf", "O", "O", "O", "O", "O", "O", "O", "O", "O", "O", "O", "O", "Si", "Si", "Si", "Si", "Si", "Si", "O", "O", "O", "O", "O", "O", "O", "O", "O", "O", "O", "O", "Hf", "Hf", "Hf", "Hf", "Hf", "Hf", "O", "O", "O", "O", "O", "O", "O", "O", "O", "O", "O", "O", "Si", "Si", "Si", "Si", "Si", "Si", "O", "O", "O", "O", "O", "O", "O", "O", "O", "O", "O", "O", "Hf", "Hf", "Hf", "Zn", "Zn", "Zn", "Zn", "Zn", "Zn", "Zn", "Zn", "Zn", "Zn", "Zn", "Zn", "Zn", "Zn", "Zn", "Zn", "Zn", "Zn", "Zn", "Zn", "Zn", "Zn", "Zn", "Zn", "Zn", "Zn", "Zn", "Zn", "Zn", "Zn", "Zn", "Zn", "Zn", "Zn", "Zn", "Zn", "Zn", "Zn", "Zn", "Zn", "Zn", "Zn", "Zn", "Zn", "Zn", "Zn", "Zn", "Zn", "Zn", "Zn", "Zn", "Zn", "Zn", "Zn", "Zn", "Zn"], "positions_angstrom": [[0.787, 1.461, 5.626], [4.694, 6.739, 5.626], [3.083, 12.017, 5.626], [1.772, 3.197, 5.501], [5.679, 8.475, 5.501], [4.068, 13.753, 5.501], [3.321, 5.29, 5.5], [1.71, 10.568, 5.5], [4.933, 0.012, 5.5], [4.683, 2.662, 5.895], [3.071, 7.94, 5.895], [1.46, 13.218, 5.895], [2.343, 0.309, 6.289], [0.731, 5.587, 6.289], [4.638, 10.865, 6.289], [2.073, 4.594, 6.246], [0.462, 9.872, 6.246], [4.368, 15.15, 6.246], [4.738, 2.62, 7.476], [3.127, 7.898, 7.476], [1.516, 13.176, 7.476], [0.556, 1.631, 7.64], [4.463, 6.909, 7.64], [2.851, 12.187, 7.64], [2.191, 4.507, 7.919], [0.579, 9.785, 7.919], [4.486, 15.063, 7.919], [3.47, 2.039, 8.279], [1.858, 7.317, 8.279], [5.765, 12.595, 8.279], [4.924, 4.003, 8.279], [3.313, 9.281, 8.279], [1.701, 14.559, 8.279], [2.064, 0.515, 8.593], [0.452, 5.793, 8.593], [4.359, 11.071, 8.593], [3.142, 3.809, 9.66], [1.542, 9.064, 9.654], [5.466, 14.337, 9.648], [0.306, 0.303, 9.997], [4.206, 5.581, 10.025], [2.592, 10.865, 10.012], [1.737, 2.273, 10.017], [5.658, 7.535, 9.998], [4.054, 12.82, 10.019], [1.439, 5.081, 10.33], [5.337, 10.312, 10.297], [3.772, 15.609, 10.289], [4.61, 2.686, 10.672], [3.034, 7.98, 10.659], [1.425, 13.252, 10.687], [0.409, 1.726, 10.76], [4.351, 7.003, 10.796], [2.731, 12.28, 10.782], [1.521, 4.999, 11.988], [5.468, 10.243, 11.938], [3.888, 15.522, 11.922], [2.842, 4.009, 12.007], [1.261, 9.271, 11.975], [5.202, 14.566, 12.001], [0.453, 1.624, 12.37], [4.428, 6.999, 12.397], [2.822, 12.225, 12.395], [0.241, 4.306, 12.67], [4.148, 9.734, 12.73], [2.563, 14.907, 12.625], [3.315, 1.12, 12.667], [1.774, 6.399, 12.743], [5.674, 11.692, 12.621], [4.339, 2.926, 12.824], [2.803, 8.145, 12.803], [1.15, 13.425, 12.871], [5.227, 17.815, 15.643], [6.546, 20.033, 15.352], [5.403, 13.111, 15.541], [6.628, 15.403, 15.628], [7.977, 17.803, 15.788], [3.762, 20.046, 15.489], [4.408, 6.445, 15.35], [5.714, 8.664, 15.521], [7.05, 10.876, 15.492], [8.208, 13.133, 15.635], [2.188, 16.593, 13.763], [7.138, 6.4, 15.124], [8.435, 8.662, 15.626], [3.84, 11.506, 13.996], [5.267, 16.213, 17.684], [6.579, 18.505, 17.856], [5.566, 11.663, 17.706], [6.811, 13.95, 17.81], [8.101, 16.18, 17.821], [3.839, 18.501, 17.846], [5.118, 20.758, 17.732], [5.757, 7.147, 17.767], [7.034, 9.413, 17.802], [8.35, 11.653, 17.838], [4.058, 13.956, 17.686], [7.883, 20.755, 17.804], [8.494, 7.145, 17.787], [4.284, 9.448, 17.685], [5.29, 17.714, 20.049], [6.571, 19.976, 20.049], [5.489, 13.19, 20.049], [6.769, 15.452, 20.049], [8.05, 17.714, 20.049], [3.812, 19.976, 20.049], [4.408, 6.404, 20.049], [5.688, 8.666, 20.049], [6.968, 10.928, 20.049], [8.248, 13.19, 20.049], [4.01, 15.452, 20.049], [7.167, 6.404, 20.049], [8.447, 8.666, 20.049], [4.209, 10.928, 20.049], [5.357, 16.206, 22.419], [6.637, 18.468, 22.419], [5.555, 11.682, 22.419], [6.836, 13.944, 22.419], [8.116, 16.206, 22.419], [3.878, 18.468, 22.419], [5.158, 20.73, 22.419], [5.754, 7.158, 22.419], [7.034, 9.42, 22.419], [8.315, 11.682, 22.419], [4.077, 13.944, 22.419], [7.917, 20.73, 22.419], [8.513, 7.158, 22.419], [4.275, 9.42, 22.419]]}, "notes_on_the_results": {"warnings": ["The first layer's atoms have moved sideways against one another by 0.6 Å in rms, so that layer has turned or rearranged under the rest of the film, and the results are for that structure. In PET-MAD this placing takes 0.72 J/m² to part, against a median of 0.64 for all 16.", "The first layer has been pulled out of shape. For 2 of its 14 Zn, the nearest atom of the film's other layers is 3.98 to 4.10 Å away, against 2.81 Å as it was laid. Parting the film just behind that layer wasn't calculated.", "To fit the cell, the film's area is enlarged by over 5%. The metal's surface energy is that strained film's. The comparison with measurements used unstrained ones, so it doesn't test this one.", "The work to part, the contact angle and any cap on the work of adhesion are the strained film's too. A thick film or a drop would shed the strain, and its values would need a less strained cell.", "In every placing that PET-MAD tried, some atom left its layer, so this interface is not abrupt."]}, "run_times": ["search of a film's placings with PET-MAD (128 atoms): 127 s on 16 vCPUs (Intel Xeon).", "r²SCAN+rVV10 relaxation of a slab, 6 runs (56 to 128 atoms): 109 to 1,242 s each on 16 vCPUs (AMD EPYC, Intel Xeon).", "r²SCAN+rVV10 levels of a slab (128 atoms): 109 s on 16 vCPUs (AMD EPYC).", "r²SCAN+rVV10 relaxation of a metal's crystal and slab, 4 runs (2 to 8 atoms): 11 to 43 s each on 16 vCPUs (AMD EPYC, Intel Xeon)."]}